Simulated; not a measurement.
{"formula": "Mg2HfIn", "space_group": "P4/mmm", "property": "electric field gradients and quadrupole couplings", "method": {"name": "r²SCAN", "program": "dft", "known_error": "In our tests on 74 crystals, 83 quadrupole couplings of various elements lay typically 10% from the measured ones, and within 25% four times in five, though small ones can be far off."}, "notes": ["The gradients are for atoms at rest. Vzz is the tensor's principal value of largest size. A coupling is the size of eQVzz/h, for the isotope's tabulated quadrupole moment Q (Stone, IAEA, INDC(NDS)-0833, 2021).", "Spin–orbit coupling is left out, which can move the gradients at and beside Hf and In. In our tests it moved some heavy elements' by next to nothing, and Bi's in Bi₂Se₃ by over half."], "caution": "Some of these results are doubtful; see the notes after them.", "values": {"sites": {"Mg": {"Vzz_1e21_V_per_m2": 1.52, "asymmetry": 0.51, "isotope": "25Mg", "quadrupole_coupling_size_MHz": 7.31, "highest_NQR_line_MHz": 2.1}, "Hf": {"Vzz_1e21_V_per_m2": 3.0, "asymmetry": 0.0, "isotope": "177Hf", "quadrupole_coupling_size_MHz": 244, "highest_NQR_line_MHz": 52.4}, "In": {"Vzz_1e21_V_per_m2": 12.9, "asymmetry": 0.0, "Vzz_axis": "along c", "isotope": "115In", "quadrupole_coupling_size_MHz": 241, "highest_NQR_line_MHz": 40.1}}}, "structure": {"cell": {"a": 4.325, "c": 4.495}, "sites": [["Mg", "2e", 0, 0.5, 0.5], ["Hf", "1a", 0, 0, 0], ["In", "1c", 0.5, 0.5, 0]], "relaxed_in": "r²SCAN", "starting_structure": "a calculated one from the Alexandria database"}, "ground_state": {"method": "r²SCAN", "program": "dft", "energy_above_hull_meV_per_atom": 2, "magnetic_order": "none"}, "notes_on_the_results": {"notes": ["By Löwdin's projections, In's p orbital along the axis of Vzz holds 1.02 electrons, and the two across it 1.08 each on average. These counts move charge from anions to cations, so they compare only between sites with like neighbours, and to about 0.03 electron. In our tests an imbalance of under 0.2 electron followed the gradient poorly.", "At Mg and Hf, a coarser mesh of k-points may change the gradient by up to a quarter, or by 0.04 × 10²¹ V/m² where it is small."]}, "run_times": {"this_property": ["r²SCAN single point with electric field gradients (4 atoms, 11,492 k-points): 9 s on 16 vCPUs (AMD EPYC).", "r²SCAN single point with electric field gradients (4 atoms, 4,608 k-points): 22 s on 4 vCPUs (AMD EPYC).", "r²SCAN single point (4 atoms, 2,420 k-points): 15 s on 4 vCPUs (AMD EPYC).", "Together these used 4.9 vCPU-minutes."]}}